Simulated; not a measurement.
{"formula": "LaScAu4", "space_group": "P4/mmm", "property": "plasma frequency and Fermi velocity", "method": {"name": "r²SCAN", "program": "The DFT code and BoltzTraP2 26.3.1", "known_error": "In our tests on 28 metals, its plasma frequencies missed the measured ones by 13% in the median and were mostly too high, most of all in the magnets Fe and FeSn, at 1.7 and 2.6 times the measured."}, "notes": ["BoltzTraP2 interpolated the bands from 165 irreducible k-points. The sums over the Fermi surface are at 300 K, without spin–orbit coupling. The plasma frequency is Drude's, unscreened. All electrons are taken to have one mean free path λ, which isn't calculated. Correlations that make electrons heavier are left out."], "structure": {"cell": {"a": 3.686, "c": 9.263}, "sites": [["La", "1a", 0, 0, 0], ["Sc", "1d", 0.5, 0.5, 0.5], ["Au", "2g", 0, 0, 0.3483], ["Au", "2h", 0.5, 0.5, 0.1911]], "relaxed_in": "r²SCAN", "starting_structure": "a calculated one from the Alexandria database"}, "values": {"plasma_frequency_eV": 4.23, "rms_fermi_velocity_1e5_m_per_s": 5.64, "resistivity_times_mean_free_path_1e-16_ohm_m2": 16.4, "lowest_plasma_frequency_eV": 4.22, "highest_plasma_frequency_eV": 4.24, "resistivity_times_mean_free_path_along_best_axis_1e-16_ohm_m2": 16.2, "resistivity_times_mean_free_path_along_worst_axis_1e-16_ohm_m2": 16.9}, "ground_state": {"method": "r²SCAN", "program": "dft", "energy_above_hull_meV_per_atom": 87, "magnetic_order": "none"}, "notes_on_the_results": {"notes": ["The plasma frequency is 4.22 eV in the ab plane and 4.24 along c, with a root mean square of 4.23. On their own k-mesh, these sums have 0.45 states per eV and atom at the Fermi level.", "The resistivity times λ is 16.2 × 10⁻¹⁶ Ω m² in the ab plane and 16.9 along c, with a harmonic mean of 16.4."]}, "run_times": {"this_property": ["r²SCAN single point with band energies, 2 runs (6 atoms, 384 k-points): 10 s (bands at 72 k-points) and 11 s (bands at 165 k-points) on 4 vCPUs (AMD EPYC).", "r²SCAN single point with band energies (6 atoms, 384 k-points, bands at 320 k-points): 8 s on 16 vCPUs (AMD EPYC).", "BoltzTraP2, band interpolation and Boltzmann transport, 2 runs (6 atoms, 4 bands): 4 s (72 irreducible k-points) and 5 s (165 irreducible k-points) on 4 vCPUs (Intel Xeon).", "Together these used 4.1 vCPU-minutes."]}}